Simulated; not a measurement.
{"formula": "Ni2RhSe4", "space_group": "P-1", "property": "magnetic ground state among collinear orders", "method": {"name": "r²SCAN", "program": "dft", "known_error": "On metals of V to Ni other than oxides and halides in our tests, it told rightly whether a magnet has a net moment or is an antiferromagnet in 82 of 96, made strong magnets' net moments 14% too large on average, and gave moments to 13 of 22 that have no magnetic order. Its competing phases and elements may have used any of our builds. Put on one zero, their energies agreed within 0.13 meV per atom in nine of ten, but about one magnetic run in fifty ended in another state."}, "caution": "Some of these results are doubtful; see the notes after them.", "structure": {"cell": {"a": 3.862, "b": 6.027, "c": 6.008, "alpha": 64.72, "beta": 85.35, "gamma": 77.42}, "sites": [["Ni", "2i", 0.3609, 0.4458, 0.3173], ["Rh", "1a", 0, 0, 0], ["Se", "2i", 0.0918, 0.7505, 0.4564], ["Se", "2i", 0.4117, 0.2548, 0.0374]], "relaxed_in": "r²SCAN", "starting_structure": "a calculated one from the Alexandria database"}, "values": {"magnetic_order": "none", "kind_of_order_is_decided_in_this_method": true, "net_moment_μB_per_formula_unit": 0.0}, "ground_state": {"method": "r²SCAN", "program": "dft", "energy_above_hull_meV_per_atom": 28}, "notes_on_the_results": {"notes": ["Another structure of this formula, one built by analogy with a form of Ni₂RhS₄, in space group Imma, lies 27 meV per atom below the crystal.", "No lower state came from starting with parallel or opposed spins."]}}